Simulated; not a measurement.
{"formula": "GdInTe2", "space_group": "R-3m", "property": "refractive index and optical absorption", "method": {"name": "r²SCAN+rVV10 by independent particles, moved to HSE06's gap, without excitons, local fields, phonons or spin–orbit coupling", "program": "dft", "known_error": "We have no test on magnets, and in our tests on 54 other crystals with direct gaps over 1.2 eV, it missed the refractive index measured below the gap by 3% on average."}, "notes": ["In a magnet one shift for all transitions is crude, and those within an ion's own shell, which colour many such crystals, are missing. If p, d or f levels of Te form a band edge, spin–orbit coupling mixes them, which can brighten a weak or forbidden transition, though not one that parity forbids, and can shrink the spread between polarisations. r²SCAN+rVV10 misplaces the f levels of Gd, so the transitions from or to them are unreliable.", "Spin–orbit coupling, which is left out, may change the gap and this spectrum.", "The remaining notes are on the crystal's structure and ground state.", "The ground state's two gaps alone don't show whether spin–orbit coupling has inverted the bands.", "r²SCAN+rVV10 can choose the wrong magnetic order, or give one to a crystal that really has none."], "caution": "Some of these results are doubtful; see the notes after them.", "values": {"refractive_index_at_long_wavelengths": 3.35, "electronic_permittivity": 11.2, "refractive_index_at_589_nm": 3.98, "refractive_index_at_589_nm_by_polarisation": {"across c": 3.92, "along c": 4.11}, "birefringence_at_long_wavelengths": 0.194, "birefringence_at_589_nm": 0.216, "abbe_number": null, "onset_of_direct_absorption_at_1_per_μm_eV": 1.24, "onset_above_band_gap_eV": 1.03, "onset_of_direct_absorption_at_10_per_μm_eV": 2.04, "direct_absorption_at_589_nm_per_μm": 10, "efficiency_of_an_ideal_solar_cell_0.5_μm_thick_by_direct_absorption_percent": 0.9}, "structure": {"cell": {"a": 4.406, "c": 24.065}, "sites": [["Gd", "3a", 0, 0, 0], ["In", "3b", 0, 0, 0.5], ["Te", "6c", 0, 0, 0.2589]], "relaxed_in": "r²SCAN+rVV10", "starting_structure": "a calculated one from the Alexandria database"}, "ground_state": {"method": "r²SCAN+rVV10", "program": "dft", "energy_above_hull_meV_per_atom": 20, "magnetic_order": "antiferromagnetic"}, "notes_on_the_results": {"notes": ["Every transition is moved up by 0.04 eV, which makes the least direct gap 0.21 eV, as in HSE06. That is also its band gap.", "The transition across r²SCAN+rVV10's least direct gap is forbidden or nearly so: its Kane energy 2|p|²/m is under 0.01 eV. The first transition at that point whose mean Kane energy is 1 eV or more lies 2.02 eV higher.", "Direct absorption that is under 1 per μm, but can still matter in a thick piece, begins at the least direct gap of 0.21 eV.", "Some polarisation reaches 1 per μm at 1.02 eV, and at 1.41 eV all of them do, a spread of 0.39 eV. By axis, it is first reached at 1.10 eV across c and 1.39 eV along c.", "Up to 7 eV, the mean ε₂, smoothed by 0.1 eV, has a peak of 20 at 3.2 eV.", "Light of 589 nm lies above the direct gap, so the index there is the real part of a complex one, which we haven't tested and which can change fast with the wavelength. The mean index rises by 0.4429 from 656 to 486 nm, for an Abbe number of 6.7, which doesn't count, since the crystal absorbs at or near those wavelengths.", "Sunlight (AM1.5G) offers 69.0 mA/cm² above the band gap of 0.21 eV, of which a film 500 nm thick on a mirror, with no reflection at its front, absorbs 43.5. With only the radiative loss of a perfect absorber with that gap, a film's efficiency would be 0.9%.", "The order of its spins splits polarisations that the given structure makes alike, so the spread of the onsets is unsure, and the birefringence may owe something to that order.", "The onsets share the error of HSE06's gap. In our tests on 27 semiconductors to which it gave under 1 eV, HSE06 missed the measured gap by 0.2 eV on average.", "The remaining notes are on the crystal's structure and ground state.", "In r²SCAN+rVV10, a gap as narrow as this crystal's is often half the real one, or less."]}, "run_times": {"this_property": ["HSE06 single point with band energies, 4 runs (8 atoms, 30 k-points, bands at 5 k-points, spin-polarised): 40 to 56 s each on 16 vCPUs (Intel Xeon), summing to 3.0 min.", "PBEsol+U single point, 2 runs (8 atoms, 12 k-points, spin-polarised): 7 s each on 4 vCPUs (Intel Xeon).", "PBEsol+U search for the lowest filling of the orbitals (8 atoms, 12 k-points, spin-polarised, light settings): 24 s on 4 vCPUs (Intel Xeon).", "r²SCAN+rVV10 single point with independent-particle optics (8 atoms, 1,024 k-points, 134 bands, k·p interpolation between the k-points, spin-polarised): 3.2 min on 16 vCPUs (Intel Xeon).", "r²SCAN+rVV10 single point with independent-particle optics (8 atoms, 1,024 k-points, 1 k-point for the optics, 36 empty bands, spin-polarised): 3.4 min on 16 vCPUs (Intel Xeon).", "Together these used 2.6 vCPU-hours."]}}